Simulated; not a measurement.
{"formula": "NaZr2VF11", "space_group": "C2/m", "property": "Raman spectrum", "method": {"name": "harmonic modes at Γ, from force constants by displacements in r²SCAN+U, and Raman tensors by perturbation theory in PBEsol, with Placzek's formula for a powder's areas at 532 nm and 300 K, off resonance", "program": "The DFT code, with our own scripts for the modes, their symmetries and their areas", "known_error": "In our tests on 11 magnets with a gap, ten of them with a U, half of 62 measured Raman lines were met within 1.2%, and nine in ten within 3.8%."}, "notes": ["Strongest means of largest area. Widths aren't calculated, and a narrow line may stand taller.", "At third order the DFT code takes a magnet only in a GGA without a U, whose gap is usually far too narrow, and the response may then be several times too large. So the lines' areas, the permittivity and any longitudinal frequency are unsettled, and nothing that rests on them counts as a value.", "Only a few kinds of bond are examined in naming a mode's motion, so it may also stretch others.", "Scattering by magnons is left out.", "Wavevectors q are in the reciprocal axes of the conventional cell.", "The remaining notes are on the crystal's structure and ground state.", "In our tests on five chlorides and bromides, the gap in r²SCAN with a U was up to 1.5 eV too narrow. We have tested no fluoride, whose gap may be several eV too narrow.", "r²SCAN+U can choose the wrong magnetic order, or give one to a crystal that really has none."], "caution": "Some of these results are doubtful; see the notes after them.", "values": {"lines_allowed_by_symmetry": 18, "strongest_line_cm-1": null, "strongest_line_percent_of_area": null, "strongest_line_efficiency_1e-9_per_cm_per_sr": null, "total_efficiency_1e-9_per_cm_per_sr": null, "lines": [{"frequency_cm-1": 24, "symmetry": "Bg", "area_percent_of_strongest": null, "kinetic_energy_and_motion": "F 100%"}, {"frequency_cm-1": 87, "symmetry": "Bg", "area_percent_of_strongest": null, "kinetic_energy_and_motion": "F 97%"}, {"frequency_cm-1": 87, "symmetry": "Ag", "area_percent_of_strongest": null, "kinetic_energy_and_motion": "F 86%"}, {"frequency_cm-1": 129, "symmetry": "Bg", "area_percent_of_strongest": null, "kinetic_energy_and_motion": "F 79%, Zr 21%"}, {"frequency_cm-1": 135, "symmetry": "Ag", "area_percent_of_strongest": null, "kinetic_energy_and_motion": "F 95%"}, {"frequency_cm-1": 170, "symmetry": "Ag", "area_percent_of_strongest": null, "kinetic_energy_and_motion": "F 70%, Zr 30%"}, {"frequency_cm-1": 182, "symmetry": "Bg", "area_percent_of_strongest": null, "kinetic_energy_and_motion": "F 72%, Zr 28%"}, {"frequency_cm-1": 215, "symmetry": "Ag", "area_percent_of_strongest": null, "kinetic_energy_and_motion": "F 67%, Zr 33%"}, {"frequency_cm-1": 237, "symmetry": "Bg", "area_percent_of_strongest": null, "kinetic_energy_and_motion": "F 94%"}, {"frequency_cm-1": 251, "symmetry": "Bg", "area_percent_of_strongest": null, "kinetic_energy_and_motion": "F 75%, Zr 25%"}, {"frequency_cm-1": 265, "symmetry": "Ag", "area_percent_of_strongest": null, "kinetic_energy_and_motion": "F 81%, Zr 19%"}, {"frequency_cm-1": 329, "symmetry": "Ag", "area_percent_of_strongest": null, "kinetic_energy_and_motion": "Zr 70%, F 30%"}, {"frequency_cm-1": 389, "symmetry": "Bg", "area_percent_of_strongest": null, "kinetic_energy_and_motion": "F 95%; stretches Zr–F"}, {"frequency_cm-1": 470, "symmetry": "Bg", "area_percent_of_strongest": null, "kinetic_energy_and_motion": "F 88%; stretches Zr–F"}, {"frequency_cm-1": 484, "symmetry": "Ag", "area_percent_of_strongest": null, "kinetic_energy_and_motion": "F 99%; stretches Zr–F and V–F"}, {"frequency_cm-1": 517, "symmetry": "Ag", "area_percent_of_strongest": null, "kinetic_energy_and_motion": "F 92%; stretches Zr–F"}, {"frequency_cm-1": 579, "symmetry": "Ag", "area_percent_of_strongest": null, "kinetic_energy_and_motion": "F 82%, Zr 18%; stretches Zr–F"}, {"frequency_cm-1": 600, "symmetry": "Ag", "area_percent_of_strongest": null, "kinetic_energy_and_motion": "F 97%; stretches Zr–F"}], "optical_modes_by_where_symmetry_allows_them": {"Raman": "10Ag + 8Bg", "infrared": "9Au + 15Bu"}, "mean_electronic_permittivity_in_PBEsol": null}, "structure": {"cell": {"a": 9.19, "b": 6.764, "c": 7.808, "beta": 116.34}, "sites": [["Na", "2a", 0, 0, 0], ["Zr", "4i", 0.4966, 0, 0.7662], ["V", "2c", 0, 0, 0.5], ["F", "2d", 0, 0.5, 0.5], ["F", "4g", 0, 0.329, 0], ["F", "4i", 0.2511, 0, 0.6479], ["F", "4i", 0.2658, 0, 0.1068], ["F", "8j", 0.0125, 0.2064, 0.3077]], "relaxed_in": "r²SCAN+U (U = 1 eV on V)", "starting_structure": "a calculated one from the Materials Project"}, "ground_state": {"method": "r²SCAN+U", "program": "dft", "energy_above_hull_meV_per_atom": 0, "magnetic_order": "antiferromagnetic"}, "notes_on_the_results": {"notes": ["Its lines under 50 cm⁻¹ aren't counted among the strongest, in the shares or in the efficiencies. They lie close to the laser's own line, and their areas go nearly as the inverse square of an unsure frequency. As calculated, and in percent of the strongest line above 50 cm⁻¹, the area is 1 at 24 cm⁻¹.", "By the unsettled areas, the line of largest area above 50 cm⁻¹, at 600 cm⁻¹ and of symmetry Ag, has an efficiency of 6335 × 10⁻⁹ per cm and steradian, and 47% of the area of all the lines above 50 cm⁻¹. Together, they have 13342 × 10⁻⁹ per cm and steradian.", "The line at 579 cm⁻¹ is 85% as strong as the strongest, so a small error could make them change places.", "In the vibration at 600 cm⁻¹, with the largest move of an atom taken as 0.1 Å, the first-order changes of length include 0.00 to +0.11 Å for Zr–F (1.96 to 2.15 Å long, and changing most at 1.96), −0.06 to −0.03 Å for V–F (2.07 to 2.09 Å long) and −0.10 to −0.02 Å for Na–F (2.20 to 2.23 Å long, and changing most at 2.20).", "For the three strongest lines above 50 cm⁻¹ by the unsettled areas, the sites with at least 15% of the kinetic energy are: F4 (57%), F3 (22%) and F5 (15%) in the Ag line at 600 cm⁻¹; F3 (32%), F5 (25%), F4 (22%) and Zr (18%) in the Ag line at 579 cm⁻¹; F3 (52%) and Zr (30%) in the Ag line at 170 cm⁻¹. An element's sites are numbered in the structure's order.", "With a least direct gap of only 1.18 eV in PBEsol, the Raman strengths are rough, and in our test a gap of 1.2 eV gave ZnO the wrong strongest line. They grow fast as a gap narrows, so any error in the gap shows in them, and a laser of 2.33 eV that is near the real gap, or above it, gives other strengths, by resonance.", "The lowest frequency is too near zero to tell whether the crystal would distort, since for such a vibration a real one under 53 cm⁻¹ can't be told from an imaginary one.", "An imaginary mode, Bu at 51i cm⁻¹, isn't Raman-active, and so isn't among the lines.", "Its harmonic spectrum, by frozen waves, has a mode of 59i cm⁻¹ at q = (1/2, 1/2, 1/2), so the crystal may distort at 0 K, and all of this is for the undistorted structure."]}, "run_times": {"this_property": ["r²SCAN+U finite-difference Γ-point phonons with their ground state (30 atoms, 36 k-points, spin-polarised): 22 min on 16 vCPUs (Intel Xeon).", "PBEsol single point, 2 runs (30 atoms, 30 k-points, spin-polarised): 39 to 49 s each on 4 vCPUs (Intel Xeon).", "PBEsol single point (30 atoms, 100 k-points, spin-polarised): 25 s on 16 vCPUs (Intel Xeon).", "PBEsol DFPT Raman tensors and χ⁽²⁾ with their ground state (30 atoms, 48 k-points, 4×4×4 k-mesh for the field's response in a reduced basis, spin-polarised): 82 min on 16 vCPUs (Intel Xeon).", "PBEsol single point with band energies, 2 runs (30 atoms, 100 k-points, spin-polarised): 21 s (bands at 64 k-points) and 35 s (bands at 77 k-points) on 16 vCPUs.", "Together these used 28 vCPU-hours."]}}